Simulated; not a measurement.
{"formula": "AgHgSI", "space_group": "Pmma", "property": "effective masses", "method": {"name": "r²SCAN+rVV10 without spin–orbit coupling or phonons, as the bare bands' conductivity masses, averaged over each edge's carriers at 300 K", "program": "The DFT code and BoltzTraP2 26.3.1", "known_error": "In our tests against HSE06 with spin–orbit coupling, r²SCAN's mean masses were 8% off for the electrons of 12 semiconductors and 13% off for the holes of nine, which were mostly too light."}, "notes": ["A carrier's mass is the harmonic mean over directions.", "The distance to the next band is the least at one k-point, among the states within 0.1 eV of the edge.", "Spin–orbit coupling on its heavy atoms can change the masses markedly.", "Coordinates of k are in the reciprocal axes of the conventional cell.", "The remaining notes are on the crystal's structure and ground state.", "r²SCAN+rVV10 puts Cu's and Ag's filled d levels too high, so such a compound's gap is typically 0.6 to 1.1 eV too narrow, and can close."], "values": {"electron_mass_mₑ": 0.3, "electron_masses_by_direction_mₑ": {"along a": 0.26, "along c": 0.28, "along b": 0.4}, "electron_density_of_states_mass_mₑ": 0.3, "effective_density_of_conduction_states_at_300_K_per_cm3": 4.2e+18, "conduction_bottom_at": "Γ", "distance_to_the_next_conduction_band_eV": 0.64, "hole_mass_mₑ": 1.5, "hole_masses_by_direction_mₑ": {"along b": 0.86, "along a": 1.6, "along c": 4.9}, "hole_density_of_states_mass_mₑ": 4.4, "effective_density_of_valence_states_at_300_K_per_cm3": 2.3e+20, "valence_top_at": "near k = (0.36, 0.12, 0.01)", "distance_to_the_next_valence_band_eV": 0.0}, "structure": {"cell": {"a": 9.77, "b": 4.659, "c": 10.083}, "sites": [["Ag", "4i", 0.0841, 0, 0.2859], ["Hg", "2b", 0, 0.5, 0], ["Hg", "2f", 0.25, 0.5, 0.7357], ["S", "4j", 0.006, 0.5, 0.7617], ["I", "2e", 0.25, 0, 0.0219], ["I", "2e", 0.25, 0, 0.5149]], "relaxed_in": "r²SCAN+rVV10", "starting_structure": "a measured one from the Crystallography Open Database"}, "ground_state": {"method": "r²SCAN+rVV10", "program": "dft", "energy_above_hull_meV_per_atom": 0, "magnetic_order": "none"}, "run_times": {"this_property": ["r²SCAN+rVV10 single point with band energies, 6 runs (16 atoms, 24 k-points): from 11 s (bands at 28 k-points) to 39 s (bands at 320 k-points) on 16 vCPUs (AMD EPYC), summing to 2.9 min.", "r²SCAN+rVV10 single point with band energies (16 atoms, 24 k-points, bands at 1 k-point): 18 s on 4 vCPUs (AMD EPYC).", "BoltzTraP2, band interpolation and Boltzmann transport (16 atoms, 8 bands, 662 irreducible k-points): 13 s on 4 vCPUs (AMD EPYC).", "Together these used 48 vCPU-minutes."]}}